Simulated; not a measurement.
{"formula": "Sr2Zn7F18", "space_group": "P-1", "property": "spin–orbit splittings at the band edges", "method": {"name": "r²SCAN with spin–orbit coupling", "program": "dft", "known_error": "In our tests on 11 semiconductors with no atom heavier than tellurium, r²SCAN's split-off energies were typically 5% under the measured ones (in Carrier and Wei, arXiv:cond-mat/0403409), while its gaps are usually too narrow, and its spin splittings have had only one test against measurement (Sakano et al., arXiv:1205.3005)."}, "notes": ["The bands, and so the gap, were made self-consistent with spin–orbit coupling, with no atom moved.", "The crystal has an inversion, which with time reversal keeps every level twofold, so no band's spins are split.", "Coordinates of k are in the reciprocal axes of the conventional cell.", "The remaining notes are on the crystal's structure and ground state.", "The gap of a halide in r²SCAN is typically 25 to 35% too narrow, by our tests."], "values": {"r²SCAN_gap_without_the_coupling_eV": 4.92, "r²SCAN_gap_with_the_coupling_eV": 4.91, "valence_top_at": "near k = (−0.46, 0.04, 0.37)", "conduction_bottom_at": "Γ", "valence_spin_splitting_meV": 0, "valence_spin_splitting_coefficient_α_eV_Å": 0, "conduction_spin_splitting_meV": 0, "conduction_spin_splitting_coefficient_α_eV_Å": 0}, "structure": {"cell": {"a": 6.853, "b": 7.215, "c": 7.392, "alpha": 94.55, "beta": 93.98, "gamma": 115.88}, "sites": [["Sr", "2i", 0.3188, 0.7005, 0.1262], ["Zn", "1a", 0, 0, 0], ["Zn", "2i", 0.1817, 0.3779, 0.7017], ["Zn", "2i", 0.1994, 0.8728, 0.6769], ["Zn", "2i", 0.392, 0.2738, 0.375], ["F", "2i", 0.0696, 0.286, 0.9367], ["F", "2i", 0.0829, 0.1169, 0.2687], ["F", "2i", 0.1175, 0.7666, 0.4179], ["F", "2i", 0.1218, 0.616, 0.7956], ["F", "2i", 0.2975, 0.0215, 0.9495], ["F", "2i", 0.3116, 0.1806, 0.627], ["F", "2i", 0.313, 0.5107, 0.475], ["F", "2i", 0.4858, 0.0617, 0.3097], ["F", "2i", 0.4939, 0.5556, 0.8296]], "relaxed_in": "r²SCAN", "starting_structure": "a guess, made by putting other elements into another crystal's structure, and relaxing or resizing it with learned potentials"}, "ground_state": {"method": "r²SCAN", "program": "dft", "energy_above_hull_meV_per_atom": 21, "magnetic_order": "none"}, "notes_on_the_results": {"notes": ["Without the coupling, neither edge is a threefold level that lies clear of the other bands, so no split-off energy is given."]}, "run_times": {"this_property": ["r²SCAN+SOC single point with band energies (27 atoms, 36 k-points, with a search for the band edges over many further k-points): 28 s on 16 vCPUs (AMD EPYC)."]}}